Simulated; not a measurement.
{"formula": "BaCr3(BO3)4", "space_group": "R32", "property": "Bader charges", "method": {"name": "r²SCAN+U (U = 1 eV on Cr), with Bader's analysis of the density", "program": "our DFT code", "known_error": "In our tests on over 100 crystals, our DFT code's and VASP's mean charges of an element differed by 0.01 e in the median, and by about 0.3 e at most, in perchlorates, where our DFT code's match a calculation with all the electrons."}, "notes": ["A Bader charge is not an oxidation state: in a salt it's usually smaller, and in an alloy it also counts how the atoms share the space.", "Our own script averages the atoms' charges, and gives any maximum of the density on a bond between two like atoms of a non-metal or metalloid to those atoms.", "Electrons between the atoms, as in an electride, count as an atom's unless the density has a maximum there.", "The remaining notes are on the crystal's structure and ground state.", "r²SCAN+U can choose the wrong magnetic order, or give one to a crystal that really has none."], "caution": "The crystal's structure or ground state is in some doubt; see the notes after the results.", "structure": {"cell": {"a": 9.566, "c": 7.734}, "sites": [["Ba", "3a", 0, 0, 0], ["Cr", "9d", 0.5563, 0, 0], ["B", "3b", 0, 0, 0.5], ["B", "9e", 0.4394, 0, 0.5], ["O", "9e", 0.5862, 0, 0.5], ["O", "9e", 0.8542, 0, 0.5], ["O", "18f", 0.0298, 0.2234, 0.2064]], "relaxed_in": "r²SCAN+U (U = 1 eV on Cr)", "starting_structure": "a calculated one from the Alexandria database"}, "values": {"mean_charges_e": {"Ba": 1.62, "Cr": 2.02, "B": 2.41, "O": -1.45}, "mean_basin_volumes_Å3": {"Ba": 20.5, "Cr": 7.6, "B": 1.5, "O": 12.9}}, "ground_state": {"method": "r²SCAN+U", "program": "our DFT code", "energy_above_hull_meV_per_atom": 92, "magnetic_order": "ferromagnetic"}, "notes_on_the_results": {"notes": ["The remaining notes are on the crystal's structure and ground state.", "The ground state's Fermi level lies about 0.3 eV below a gap of about 2.5 eV, with 1 hole between them for every 20 atoms. A functional without exact exchange, or a high symmetry, can spread out a carrier that the real crystal traps.", "The crystal comes out as a metal with its U, which suits insulators: a U favours moments, and an order of charges or orbitals that would open a gap can be missed."]}, "run_times": {"this_property": ["Our DFT code, r²SCAN+U single point with Bader charges (20 atoms, 8×8×8 k-mesh, spin-polarised): 68 s on 16 vCPUs (AMD EPYC)."]}}